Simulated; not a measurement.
{"formula": "CuInHfSe4", "space_group": "Imma", "property": "orbital make-up of the electronic states", "method": {"name": "r²SCAN, with Löwdin's projections of the states", "program": "our DFT code", "known_error": "In our tests on 61 crystals, our DFT code and VASP agreed within 0.05 eV on a centre and 1 point on a share nine times in ten, but another choice of orbitals often changes a share by 10 to 60% of itself, and typically moves a centre by 0.1 eV, or by 0.3 for an early metal's d and 0.7 for a metal's p."}, "notes": ["Our DFT code projects the states on free atoms' orbitals, made orthogonal by Löwdin's method, and our own script averages over energy, so counts and shares are approximate.", "A shell's centre is the mean energy of the middle 80% of its filled states, over all its element's atoms, and its marks are the means around their 10% and 90% points. Its count includes its share of the bonds, so a formally empty shell has one too.", "Energies are from the valence-band top, and states are counted down to −12 eV, or −17 for In 5s, In 5p, Hf 5d and Se 4p. A shell may have gaps between its marks, so its centre is a mean and needn't be a level. Weight in a distant band can pull a mark far out, and the centre too.", "The shares of the highest filled and the lowest empty state are means over any states that are degenerate with them. Those within 0.3 eV can differ, since a flatter band nearby can outweigh that state.", "The rest of the states lies in shells that aren't named, such as most elements' outer s, or in no orbital, as between the atoms. Most metals' empty p shells aren't projected on, so their neighbours' counts and shares take in part of that weight.", "These states are calculated without spin–orbit coupling, which would split Hf 5d, In 5p and Se 4p.", "The remaining notes are on the crystal's structure and ground state.", "r²SCAN puts Cu's and Ag's filled d levels too high, so such a compound's gap is typically 0.6 to 1.1 eV too narrow, and can close."], "structure": {"cell": {"a": 7.647, "b": 7.762, "c": 11.225}, "sites": [["Cu", "4e", 0, 0.25, 0.6196], ["In", "4a", 0, 0, 0], ["Hf", "4c", 0.25, 0.25, 0.25], ["Se", "8h", 0, 0.0081, 0.2543], ["Se", "8i", 0.2476, 0.25, 0.0094]], "relaxed_in": "r²SCAN", "starting_structure": "a calculated one from the Alexandria database"}, "values": {"filled_shells": {"Cu 3d": {"electrons_per_atom": 9.8, "centre_eV": -1.6, "lower_mark_eV": -3.2, "upper_mark_eV": -0.6}, "In 5s": {"electrons_per_atom": 1.0, "centre_eV": -6.3, "lower_mark_eV": -12.3, "upper_mark_eV": -2.6}, "In 5p": {"electrons_per_atom": 1.6, "centre_eV": null, "lower_mark_eV": null, "upper_mark_eV": -1.9}, "Hf 5d": {"electrons_per_atom": 2.5, "centre_eV": null, "lower_mark_eV": null, "upper_mark_eV": -1.1}, "Se 4p": {"electrons_per_atom": 4.6, "centre_eV": -3.04, "lower_mark_eV": -5.2, "upper_mark_eV": -0.9}}, "shares_within_0.3_eV_of_the_valence_band_top_percent": {"Se 4p": 58, "Cu 3d": 35, "Hf 5d": 3, "In 5p": 1, "the rest": 3}, "shares_within_0.3_eV_of_the_conduction_band_bottom_percent": {"Hf 5d": 53, "Se 4p": 18, "In 5s": 17, "Cu 3d": 2, "the rest": 9}, "shares_of_the_highest_filled_state_percent": {"Se 4p": 63, "Cu 3d": 34, "the rest": 3}, "shares_of_the_lowest_empty_state_percent": {"Hf 5d": 51, "In 5s": 24, "Se 4p": 16, "Cu 3d": 1, "the rest": 9}}, "ground_state": {"method": "r²SCAN", "program": "our DFT code", "energy_above_hull_meV_per_atom": 58, "magnetic_order": "none"}, "notes_on_the_results": {"notes": ["Part of In 5p lies far down, among the s bands, which pull its lower mark down to −13.5 eV, and can pull its centre too, which comes out at −6.47 eV, so neither is given as a value.", "Part of Hf 5d lies far down, among the s bands, which pull its lower mark down to −11.0 eV, and can pull its centre too, which comes out at −3.79 eV, so neither is given as a value."]}, "run_times": {"this_property": ["Our DFT code, r²SCAN single point with density of states (14 atoms, 5×5×5 k-mesh, 10×10×10 k-mesh for the density of states): 50 s on 16 vCPUs (AMD EPYC)."]}}